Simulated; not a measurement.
{"fragment": "SiI4", "formula": "SiI4", "face": "Mo₃Si(110)", "about": "Part of a network of reactions for the thermal atomic layer deposition of Mo3Si on itself. The slab was cut from the crystal at rev-vdW-DF2's lattice (a = 4.891 Å), and is 6.7 Å thick, with its lowest 44% of atoms held and Si outermost. In rev-vdW-DF2 it had the lowest surface energy of 15 endings of 5 low-index faces that aren't polar, each in its smallest cell, at chemical potentials midway between those of the film's equilibria with its two neighbouring solids. In rev-vdW-DF2's tests of this slab with Cl, CO and an adatom, a finer k-mesh than the energies' moved an energy of adsorption by up to 0.008 eV (0.5%), a wider cell (where the site was the same) by 0.005 eV (0.3%), and more held layers by 0.05 eV (3.1%), where the percentages are of those energies' mean size.", "method": "Plane-wave PAW DFT. rev-vdW-DF2 made the structures and vibrations, from starts that learned potentials proposed, and r²SCAN+rVV10, optB88-vdW and RPBE are single points on those structures. optB88-vdW is close kin to rev-vdW-DF2, so their agreement shows little, and RPBE has no dispersion, so it binds large fragments too weakly. A star marks what is adsorbed. Each fragment is alone in its cell on a clean face, where a film that grows is crowded and rough. Energies are electronic, with no zero-point energy unless they say so. The slab is Mo48Si24, with its lowest 32 atoms held, in a cell of 1.35 nm² by 25 Å, with a dipole correction. Its k-mesh is 2×2 shifted for structures and 3×3 shifted for energies, which are extrapolated from a Gaussian smearing of 0.2 eV. Each energy had a search for lower electronic states. rev-vdW-DF2's also tested for a magnet, and the other methods have spin only where it found one. Free molecules and solids were relaxed in rev-vdW-DF2 too, in cells and meshes of their own, and each method has one cutoff for them and the slab. Atoms count as bonded within 1.22 times the sum of their covalent radii plus 0.1 Å, and hollows of different stacking aren't told apart. Wavenumbers are with the slab held still, so by the reduced mass the stretch of a bond to one of its atoms is too low, by up to about half where that atom is much the lighter.", "search": "The learned potential PET-MAD relaxed 112 starts, which were made by bringing the free molecule down onto the face, and as that could put its centre on the slab, 72 more that were docked. It then tried 96 changes to the lowest. Another learned potential relaxed 144 more starts. DFT relaxed 4 of the proposed structures.", "known_errors": ["Against 9 binding energies of H, O and small molecules on Ru, Rh and Ir, derived from measurements, the mean absolute error was 0.33 eV (29% of the mean size) in rev-vdW-DF2, 0.49 (43%) in r²SCAN+rVV10, 0.33 (29%) in optB88-vdW and 0.29 (25%) in RPBE. In rev-vdW-DF2, all of them were too strong. RPBE's error is mostly that of NH₃ and two alkanes, which it binds too weakly or not at all. In rev-vdW-DF2, 7 differences between them of over 0.2 eV (0.61 on average) were 25% off, and 100% had the right sign. So rev-vdW-DF2 missed our pass mark (0.2 eV and 25%, with differences under 50% off and 85% right in sign). Trends between faces are barely tested. No measured case had a halogen, a precursor or a large ligand, or was on Mo or a compound.", "A random 75 early fragments were searched again, about three times as hard and from another seed. In rev-vdW-DF2 that found a state over 0.1 eV lower (3% of a mean formation energy) in 6 of them, by at most 0.8 eV. The larger ones among them had had about 50 to 65 starts on PET-MAD, where later ones have 112."], "first_starts_that_became_something_else_on_PET-MAD": {"SiI3* + I*": 35}, "adsorption_energy_eV": {"reaction": "SiI4(g) → SiI4*", "rev-vdW-DF2": -2.56, "r²SCAN+rVV10": -2.46, "optB88-vdW": -2.56, "RPBE": -0.92, "range": "1.64 eV, 77% of their mean size (0.10 eV without RPBE)", "signs": "agree"}, "formation_energy_eV": {"reaction": "4 HI(g) + SiH4(g) → SiI4* + 4 H2(g)", "rev-vdW-DF2": -5.22, "r²SCAN+rVV10": -5.22, "optB88-vdW": -5.3, "RPBE": -3.24, "range": "2.06 eV, 43% of their mean size (0.08 eV without RPBE)", "signs": "agree"}, "desorption": {"about": "Whole, by detailed balance with an ideal gas, assuming that every collision sticks with no barrier, on 15 sites a nm². It may react sooner. The adsorbate's atoms vibrate harmonically on a rigid slab, with imaginary modes and those under 50 cm⁻¹ raised to that, which understates the entropy of what is loosely bound.", "°C": [200, 300, 400], "rev-vdW-DF2_zero_point_change_on_adsorbing_eV": 0.0, "free_energy_of_adsorption_at_10_Pa_eV": {"rev-vdW-DF2": [-1.21, -0.94, -0.67], "r²SCAN+rVV10": [-1.11, -0.85, -0.58], "optB88-vdW": [-1.21, -0.94, -0.68], "RPBE": [0.43, 0.7, 0.96]}, "log10_rate_constant_per_s": {"rev-vdW-DF2": [-9.3, -4.8, -1.6], "r²SCAN+rVV10": [-8.3, -3.9, -0.9], "optB88-vdW": [-9.3, -4.8, -1.6], "RPBE": [8.1, 9.6, 10.7], "range": [17.4, 14.4, 12.3], "range_without_RPBE": [1.0, 0.9, 0.7]}}, "in_rev-vdW-DF2": {"bonded": "I to 1 Mo (×3); Si to 1 Si", "bonds_to_the_slab_Å": {"I1–Mo(s)": [2.93], "Si2–Si(s)": [2.5], "I3–Mo(s)": [2.85], "I4–Mo(s)": [2.85]}, "own_bonds_Å": {"I1–Si2": 2.64, "Si2–I3": 2.77, "Si2–I4": 2.77, "Si2–I5": 2.54}, "bader_charge_e": -0.59, "bader_charges_e": {"I1": -0.33, "Si2": 0.8, "I3": -0.33, "I4": -0.33, "I5": -0.4}, "work_function_eV": {"clean": 4.7, "with_it": 5.0}, "d_band_centre_of_the_bonded_atoms_when_clean_eV": -0.28, "largest_move_of_a_slab_atom_Å": 0.15, "wavenumbers_cm-1": "19 38 38 39 61 70 78 90 90 99 108 111 188 261 342", "poses_and_their_eV_above_it_on_the_structures_mesh": [["I to 1 Mo (×3); Si to 1 Si", 0.0], ["Si to 1 Si; I to 1 Mo (×3)", 0.12]], "structure_Å": "I1 0.00 0.00 2.45; Si2 1.52 2.15 2.54; I3 -0.62 3.88 2.27; I4 3.87 0.70 2.27; I5 1.94 2.74 4.97; Mo(s) 0.14 0.20 -0.47; Si(s) 1.71 2.42 0.06; Mo(s) -0.68 3.34 -0.52; Mo(s) 3.38 0.47 -0.52"}, "doubts": ["Some of these results are doubtful; see the notes after them."], "notes_on_the_results": {"doubts": ["In DFT 2 of its 4 starts didn't stay whole, and the lowest of those became SiI3* + I*, so this minimum may be a high and short-lived one, whose energy is no guide to how strongly the face binds it."]}, "run_times": ["a search for a fragment's poses with the learned potential PET-MAD (77 atoms): 962 s on 16 vCPUs (AMD EPYC).", "relaxations with a learned potential, and not DFT (77 atoms): 19 s on one shared H100.", "rev-vdW-DF2 relaxation of a slab, 5 runs (72 to 77 atoms): 31 to 181 s each on 16 vCPUs (AMD EPYC).", "rev-vdW-DF2 single point on a slab, with a search for lower electronic states, 3 runs (72 to 77 atoms): 15 to 424 s each on 16 vCPUs (AMD EPYC).", "r²SCAN+rVV10 single point on a slab, with a search for lower electronic states, 2 runs (72 to 77 atoms): 108 to 243 s each on 16 vCPUs (AMD EPYC).", "optB88-vdW single point on a slab, with a search for lower electronic states, 2 runs (72 to 77 atoms): 43 to 63 s each on 16 vCPUs (AMD EPYC).", "RPBE single point on a slab, with a search for lower electronic states, 2 runs (72 to 77 atoms): 35 to 62 s each on 16 vCPUs (AMD EPYC).", "rev-vdW-DF2 force constants of an adsorbate by finite differences in the DFT code (77 atoms): 637 s on 16 vCPUs (AMD EPYC)."]}